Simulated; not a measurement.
{"formula": "LiZn", "space_group": "Fd-3m", "property": "optical response and colour of a metal", "method": {"name": "r²SCAN", "program": "dft", "known_error": "In our tests on 21 metals, its reflectance near 633 nm missed the measured one by 4 percentage points in the median, but by 19 to 28 in copper, TiN and AuAl₂, and in an earlier test by 38 in VN."}, "notes": ["The spectrum is that of independent particles, without local fields or spin–orbit coupling. The free electrons' damping isn't calculated, but taken as 0.1 eV. The transitions between bands are smeared by 0.1 eV, and their lifetimes, which would smooth peaks and dips, are left out.", "A reflectance is a flat surface's at normal incidence, and the colour is that of its mirror reflection in daylight. They and ε are means over polarisations. The film is free-standing and has that mean ε, and the sunlight is AM1.5G. The sphere is far smaller than the wavelength, and a value for a range is a mean over photon energy.", "The lowest plasmon is taken as the first energy at which ε₁ rises through zero with an ε₂ under 2, or under 5 if that zero is sharp. The strongest peak of energy loss can lie far higher."], "caution": "The crystal's structure or ground state is in some doubt; see the notes after the results.", "structure": {"origin_choice": 2, "cell": {"a": 6.095}, "sites": [["Li", "8a", 0.125, 0.125, 0.125], ["Zn", "8b", 0.375, 0.375, 0.375]], "relaxed_in": "r²SCAN", "starting_structure": "a measured one from the Crystallography Open Database"}, "values": {"unscreened_plasma_energy_of_free_electrons_eV": 8.07, "lowest_plasmon_eV": 3.1, "interband_onset_eV": null, "width_of_clear_window_above_plasmon_eV": 0.0, "reflectance_percent": {"450 nm": 76, "550 nm": 90, "633 nm": 92, "650 nm": 92}, "permittivity_at_633_nm": {"ε1": -16, "ε2": 3.0}, "interband_ε2": {"0.5 eV": 40, "0.75 eV": 36, "1 eV": 20, "1.25 eV": 8.2, "1.5 eV": 4.6, "2 eV": 2.0, "3 eV": 1.1, "5 eV": 4.3}, "plasmonic_quality_−ε1/ε2_at_633_nm": 5.5, "colour_CIELAB": {"L*": 96, "a*": -3, "b*": 11, "C*": 11}, "sunlight_absorbed_by_an_opaque_piece_percent": 14, "daylight_through_a_10_nm_film_percent": 57, "absorption_of_a_small_sphere_in_water_um2_per_um3": {"400 to 700 nm": 51, "700 to 1350 nm": 1.0}, "mean_interband_ε2_from_800_to_2500_nm": 22}, "ground_state": {"method": "r²SCAN", "program": "dft", "energy_above_hull_meV_per_atom": 0, "magnetic_order": "none"}, "notes_on_the_results": {"notes": ["With the transitions between bands, the lowest plasmon lies at 3.10 eV, where the mean ε₁ rises through zero and ε₂, with the free electrons' part, is 1.4.", "Up to 8 eV, the mean ε₂ of the transitions between bands has local peaks of 46 at 0.6 eV and 15 at 4.0 eV. It is already over 1 at 0.3 eV, the lowest energy that is looked at, so no onset is given. It is over 1 at the plasmon, so no clear window, in which it would stay under 1, opens there.", "Between 0.5 and 5 eV, a small sphere of it in water absorbs with its most prominent peak at 2.80 eV, where its cross-section for each volume is 210 μm² per μm³ and ε is −3.5 + 1.4i. The sphere's plasmon needs ε₁ near −3.5 and a small ε₂.", "The remaining notes are on the crystal's structure and ground state.", "Its volume ends 7% smaller than in the measured structure from which it began, which is beyond the usual error.", "Learned potentials relaxed some other structures of this formula and put them higher, and DFT didn't calculate them, so one may still be lower."]}, "run_times": {"this_property": ["r²SCAN single point with independent-particle optics (4 atoms, 1,024 k-points, 19 empty bands): 14 s on 4 vCPUs (AMD EPYC)."]}}